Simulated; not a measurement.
{"formula": "Au3Ga", "space_group": "Cmcm", "property": "band gap", "method": {"name": "HSE06, without phonons or spin–orbit coupling", "program": "dft", "known_error": "In our tests HSE06 closed several narrow gaps, of up to 0.3 eV, and an optical one of 0.75 eV. A zero can also be false where the real crystal has a lower symmetry."}, "structure": {"cell": {"a": 3.287, "b": 11.663, "c": 7.282}, "sites": [["Au", "4c", 0, 0.0572, 0.25], ["Au", "8f", 0, 0.3791, 0.0553], ["Ga", "4c", 0, 0.7466, 0.25]], "relaxed_in": "r²SCAN", "starting_structure": "a calculated one from the Alexandria database"}, "values": {"band_gap_eV": 0.0, "band_gap_with_spin_orbit_eV": null}, "ground_state": {"method": "r²SCAN", "program": "dft", "energy_above_hull_meV_per_atom": 23, "band_gap_eV": 0.0, "band_gap_with_spin_orbit_eV": 0.0, "magnetic_order": "none"}, "notes_on_the_results": {"notes": ["HSE06 with spin–orbit coupling wasn't run, since so plain a metal would have no gap with it either."]}, "run_times": {"this_property": ["HSE06 single point with band energies (8 atoms, 108 k-points, bands at 11 k-points): 20 s on 16 vCPUs (AMD EPYC)."]}}